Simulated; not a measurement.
{"formula": "Sr2ZnSbAs", "space_group": "P2_1/m", "property": "band gap", "method": {"name": "HSE06, without phonons or spin–orbit coupling, but for the values that name the coupling", "program": "dft", "known_error": "In our tests on 27 semiconductors to which it gave under 1 eV, HSE06 missed the measured gap by 0.2 eV on average."}, "notes": ["HSE06's band edges were sought on its k-mesh, at points where the ground state's bands lie at or near their edges, and where its own levels pointed to a narrower gap. So a place that symmetry doesn't fix is usually taken from those bands, and is only rough.", "The change that spin–orbit coupling makes to the gap is from HSE06 made self-consistent with it.", "In our tests on 16 gaps under 4 eV, HSE06 with the coupling was 0.2 eV narrower than measured on average, and it can be 1 eV narrower in an ionic crystal.", "Coordinates of k are in the reciprocal axes of the conventional cell."], "values": {"band_gap_eV": 0.92, "gap_type": "indirect", "valence_top_at": "Γ", "conduction_bottom_at": "near k = (0.31, 0.47, −0.17)", "least_direct_gap_eV": 1.12, "least_direct_gap_at": "Γ", "band_gap_with_spin_orbit_eV": 0.87, "least_direct_gap_with_spin_orbit_eV": 1.07}, "structure": {"cell": {"a": 7.617, "b": 4.459, "c": 9.41, "beta": 106.49}, "sites": [["Sr", "2e", 0.1884, 0.25, 0.3991], ["Sr", "2e", 0.2304, 0.25, 0.9683], ["Zn", "2e", 0.5075, 0.25, 0.7343], ["Sb", "2e", 0.6929, 0.25, 0.3028], ["As", "2e", 0.8269, 0.25, 0.8234]], "relaxed_in": "r²SCAN+rVV10", "starting_structure": "a calculated one from the Alexandria database"}, "ground_state": {"method": "r²SCAN+rVV10", "program": "dft", "energy_above_hull_meV_per_atom": 41, "band_gap_eV": 0.62, "band_gap_with_spin_orbit_eV": 0.58, "magnetic_order": "none"}, "run_times": {"this_property": ["HSE06 single point with band energies, 2 runs (10 atoms): 14 s (12 k-points, bands at 1 k-point) and 30 s (50 k-points, bands at 6 k-points) on 16 vCPUs.", "HSE06+SOC single point with band energies (10 atoms, 12 k-points, bands at 1 k-point): 54 s on 16 vCPUs (AMD EPYC).", "Together these used 26 vCPU-minutes."]}}